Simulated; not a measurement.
{"formula": "AuSbO3", "space_group": "C2/m", "property": "orbital make-up of the electronic states", "method": {"name": "r²SCAN, with Löwdin's projections of the states", "program": "our DFT code", "known_error": "In our tests on 61 crystals, our DFT code and VASP agreed within 0.05 eV on a centre and 1 point on a share nine times in ten, but another choice of orbitals often changes a share by 10 to 60% of itself, and typically moves a centre by 0.1 eV, or by 0.3 for an early metal's d and 0.7 for a metal's p."}, "notes": ["Our DFT code projects the states on free atoms' orbitals, made orthogonal by Löwdin's method, and our own script averages over energy, so counts and shares are approximate.", "A shell's centre is the mean energy of the middle 80% of its filled states, over all its element's atoms, and its marks are the means around their 10% and 90% points. Its count includes its share of the bonds, so a formally empty shell has one too.", "What a shell has below the lowest energy that is counted, as in the 2s bands of N, O and F, is left out, so its count can be short.", "Energies are from the Fermi level, and states are counted down to −12 eV, or −17 for Sb 5s. A shell may have gaps between its marks, so its centre is a mean and needn't be a level. Weight in a distant band can pull a mark far out, and the centre too.", "Densities of states are of both spins, and are converged to about 5%, except beside narrow peaks and in dips. Those at the Fermi level are averaged over about 0.1 eV, so beside a steep edge they take in its tail.", "The rest of the states lies in shells that aren't named, such as most elements' outer s, or in no orbital, as between the atoms. Most metals' empty p shells aren't projected on, so their neighbours' counts and shares take in part of that weight.", "These states are calculated without spin–orbit coupling, which would split Au 5d and Sb 5p."], "caution": "The crystal's structure or ground state is in some doubt; see the notes after the results.", "structure": {"cell": {"a": 5.394, "b": 9.218, "c": 6.471, "beta": 105.76}, "sites": [["Au", "4g", 0, 0.1813, 0], ["Sb", "4h", 0, 0.34, 0.5], ["O", "4i", 0.4458, 0, 0.6832], ["O", "8j", 0.1294, 0.1893, 0.329]], "relaxed_in": "r²SCAN", "starting_structure": "a calculated one from the Open Quantum Materials Database"}, "values": {"filled_shells": {"Au 5d": {"electrons_per_atom": 9.5, "centre_eV": -2.9, "lower_mark_eV": -5.3, "upper_mark_eV": -1.6}, "Sb 5s": {"electrons_per_atom": 0.7, "centre_eV": -10.45, "lower_mark_eV": -11.6, "upper_mark_eV": -7.2}, "Sb 5p": {"electrons_per_atom": 1.1, "centre_eV": -6.96, "lower_mark_eV": -8.3, "upper_mark_eV": -4.3}, "O 2p": {"electrons_per_atom": 5.0, "centre_eV": -5.1, "lower_mark_eV": -8.6, "upper_mark_eV": -2.6}}, "states_at_the_fermi_level_per_eV_per_atom": 0.031, "mean_states_per_eV_per_atom_in_ranges_from_the_fermi_level": {"−1.5 to 0 eV": 0.13, "−0.3 to 0 eV": 0.064, "0 to 0.3 eV": 0.021, "0 to 1.5 eV": 0.058}, "shares_at_the_fermi_level_percent": {"Au 5d": 49, "O 2p": 21, "Sb 5s": 9, "Sb 5p": 1, "the rest": 21}, "states_at_the_fermi_level_per_eV_per_atom_of_its_element": {"Au 5d": 0.075, "Sb 5s": 0.014, "Sb 5p": 0.001, "O 2p": 0.011}}, "ground_state": {"method": "r²SCAN", "program": "our DFT code", "energy_above_hull_meV_per_atom": 40, "magnetic_order": "none"}, "notes_on_the_results": {"notes": ["Within 1.5 eV of the Fermi level the density of states, per eV and atom and averaged over about 0.1 eV, is highest (0.19) at −0.80 eV. Within 1.5 eV of the Fermi level it is lowest (0.021) at +0.10 eV.", "The remaining notes are on the crystal's structure and ground state.", "The ground state's bands, in r²SCAN, touch or overlap only slightly, and that functional can close a real gap."]}, "run_times": {"this_property": ["Our DFT code, r²SCAN single point with density of states (10 atoms, 384 k-points, 2,475-point k-mesh for the density of states): 30 s on 16 vCPUs (AMD EPYC)."]}}